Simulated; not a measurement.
{"formula": "In2Te3", "space_group": "R-3m", "property": "Bader charges", "method": {"name": "r²SCAN+rVV10, with Bader's analysis of the density", "program": "our DFT code", "known_error": "In our tests on over 100 crystals, our DFT code's and VASP's mean charges of an element differed by 0.01 e in the median, and by about 0.3 e at most, in perchlorates, where our DFT code's match a calculation with all the electrons."}, "notes": ["Sites are numbered by element in the order of the structure's list, and are given only where an element's atoms differ by 0.05 e or more.", "A Bader charge is not an oxidation state: in a salt it's usually smaller, and in an alloy it also counts how the atoms share the space.", "Our own script averages the atoms' charges, and gives any maximum of the density on a bond between two like atoms of a non-metal or metalloid to those atoms.", "Electrons between the atoms, as in an electride, count as an atom's unless the density has a maximum there.", "The values leave out spin–orbit coupling.", "The remaining notes are on the crystal's structure and ground state.", "A real form can lie above another if it is made at high pressure or temperature. DFT can also misrank two forms, as r²SCAN puts rutile above anatase, and hcp Co above bcc."], "caution": "The crystal's structure or ground state is in some doubt; see the notes after the results.", "structure": {"cell": {"a": 4.265, "c": 29.46}, "sites": [["In", "6c", 0, 0, 0.3998], ["Te", "3a", 0, 0, 0], ["Te", "6c", 0, 0, 0.2163]], "relaxed_in": "r²SCAN+rVV10", "starting_structure": "a calculated one from the Materials Project"}, "values": {"mean_charges_e": {"In": 0.85, "Te": -0.57}, "charges_of_unlike_sites_e": {"Te1": -0.7, "Te2": -0.5}, "mean_basin_volumes_Å3": {"In": 20.5, "Te": 37.9}}, "ground_state": {"method": "r²SCAN+rVV10", "program": "our DFT code", "energy_above_hull_meV_per_atom": 43, "magnetic_order": "none"}, "notes_on_the_results": {"notes": ["The remaining notes are on the crystal's structure and ground state.", "Another structure of this formula, one from OQMD in space group Cc, lies 43 meV per atom below the crystal."]}, "run_times": {"this_property": ["Our DFT code, r²SCAN+rVV10 single point with Bader charges (5 atoms, 722 k-points): 19 s on 4 vCPUs (AMD EPYC)."]}}